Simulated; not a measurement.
{"formula": "CsSbO3", "space_group": "R-3", "property": "relaxed structure and formation energy", "method": {"name": "r²SCAN", "program": "dft", "known_error": "On layered and molecular crystals in our tests, it missed measured formation enthalpies by 0.09 eV per atom on average, and without dispersion forces made volumes 4% too large. Its competing phases and elements may have used any of our builds. Put on one zero, their energies agreed within 0.13 meV per atom in nine of ten, but about one magnetic run in fifty ended in another state."}, "notes": ["The values with spin–orbit coupling rest on a further run, with no atom moved. All the others leave it out.", "The hull is built from a list of measured and predicted phases of these elements, in the same method. Most of those were relaxed by a learned potential and then loosely by DFT, which in a few left the potential's cell as it was.", "The formation energy is relative to bcc Cs, rhombohedral Sb and O₂ molecules.", "Our list of phases has no other structure of this formula, so none was compared.", "The gap in r²SCAN is typically 20 to 30% too narrow, by our tests."], "values": {"formation_energy_eV_per_atom": -1.705, "energy_above_hull_meV_per_atom": 0, "cohesive_energy_eV_per_atom": 4.06, "band_gap_eV": 3.41, "gap_is_direct": false, "least_direct_gap_eV": 3.61, "density_g_per_cm3": 5.02, "volume_Å3_per_atom": 20.02, "magnetic_order": "none", "formation_energy_with_spin_orbit_eV_per_atom": -1.698, "band_gap_with_spin_orbit_eV": 3.41, "least_direct_gap_with_spin_orbit_eV": 3.6, "dimensions_of_bonding": 2, "is_polar": false, "nearest_neighbours_Å": {"Sb–O": 2.01, "Cs–O": 2.78}, "neighbours": {"Cs": "3 O at 2.78 Å [CsO₃, with angles of 86°; 3 more O at 3.66 Å]", "Sb": "6 O at 2.01 Å [SbO₆ octahedron, angles 77 to 104°]", "O": "2 Sb at 2.01 Å (103° apart) and 1 Cs at 2.78 Å"}, "shortest_distances_of_other_pairs_Å": {"Sb–Sb": 3.14, "Cs–Cs": 3.8}, "lowest_mixture_of_other_formulas": [{"formula": "Cs2Sb4O11", "space_group": "C2/m", "share_of_atoms": 0.68, "formation_energy_eV_per_atom": -1.69}, {"formula": "Cs3SbO4", "space_group": "Pnma", "share_of_atoms": 0.32, "formation_energy_eV_per_atom": -1.711, "structure_is_from": "the Materials Project"}], "energy_above_that_mixture_meV_per_atom": -9}, "structure": {"cell": {"a": 5.437, "c": 23.466}, "sites": [["Cs", "6c", 0, 0, 0.1211], ["Sb", "6c", 0, 0, 0.3335], ["O", "18f", 0.0006, 0.4045, 0.9513]], "relaxed_in": "r²SCAN", "before_relaxation": {"source": "a calculated one from the Open Quantum Materials Database", "space_group": "R-3", "cell": {"a": 5.536, "c": 20.33}, "sites": [["Cs", "6c", 0, 0, 0.1344], ["Sb", "6c", 0, 0, 0.3345], ["O", "18f", 0.0022, 0.4202, 0.9421]]}}, "notes_on_the_results": {"notes": ["DFT reaches this structure both by itself and after a learned potential has taken the relaxation's first steps. No distortion of lower symmetry was looked for, except any that an order of spins or orbitals brings, so the crystal may be unstable against one.", "Through its 6 O, Sb shares edges with 3 Sb. That count leaves out Cs.", "The strongest bonds, judged by their lengths, form layers, and the shortest contact between those is Cs–Cs at 3.80 Å.", "The relaxed crystal is itself among the listed phases, one built by analogy with a form of KSbO₃.", "No moments survive from a start with parallel spins.", "The band gap is indirect, from a point near k = (0.61, −0.25, 0.81) to Γ. The least direct gap lies at Γ. Here k is in the reciprocal axes of the conventional cell."]}, "run_times": {"relaxation_and_ground_state": ["The learned potential PET-MAD, first guess at the structure, which DFT may not use (10 atoms): 12 s on 4 vCPUs (AMD EPYC).", "r²SCAN single point, 4 runs (10 atoms): from 4 s (32 k-points) to 14 s (196 k-points) on 4 vCPUs (Intel Xeon), summing to 35 s.", "r²SCAN relaxation, 3 runs (10 atoms): from 5 s (32 k-points, 2 steps) to 13 s (36 k-points, 8 steps) on 4 vCPUs (Intel Xeon), summing to 28 s.", "r²SCAN single point with band energies, 2 runs (10 atoms, 49 k-points): 7 s (bands at 18 k-points) and 19 s (bands at 47 k-points) on 4 vCPUs (Intel Xeon).", "r²SCAN+SOC single point with band energies (10 atoms, 32 k-points, bands at 9 k-points): 12 s on 4 vCPUs (Intel Xeon).", "Together these used 7.5 vCPU-minutes."]}}